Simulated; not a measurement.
{"formula": "CaAg2ZnF8", "space_group": "P-1", "property": "electric field gradients and quadrupole couplings", "method": {"name": "r²SCAN", "program": "dft", "known_error": "In our tests on 74 crystals, none a known magnet or with a U, 83 quadrupole couplings lay typically 10% from the measured ones, but small ones can be far off, and in four salts with nearly degenerate d orbitals Fe's Mössbauer splittings were mostly 1.6 to 3 times too large."}, "notes": ["The gradients are for atoms at rest. Vzz is the tensor's principal value of largest size. A coupling is the size of eQVzz/h, for the isotope's tabulated quadrupole moment Q (Stone, IAEA, INDC(NDS)-0833, 2021). A site's number counts its element's sites in the structure's order.", "The gradients are those of the magnetic state, whose order, uneven filling of the orbitals or slight distortion can give a site a gradient or an asymmetry that the structure's symmetry forbids. Where it makes a site's atoms differ, the largest is given. An NQR line leaves out the hyperfine field of that order, which would split it.", "The remaining notes are on the crystal's structure and ground state.", "r²SCAN can choose the wrong magnetic order, or give one to a crystal that really has none."], "caution": "Some of these results are doubtful; see the notes after them.", "values": {"sites": {"Ag": {"Vzz_1e21_V_per_m2": -16.3, "asymmetry": 0.19}, "Ca": {"Vzz_1e21_V_per_m2": 4.19, "asymmetry": 0.12, "isotope": "43Ca", "quadrupole_coupling_size_MHz": 4.13, "highest_NQR_line_MHz": 0.884}, "Zn": {"Vzz_1e21_V_per_m2": -3.08, "asymmetry": 0.93, "Vzz_axis": "towards a neighbouring F", "isotope": "67Zn", "quadrupole_coupling_size_MHz": 9.08, "highest_NQR_line_MHz": 2.43}, "F1": {"Vzz_1e21_V_per_m2": 9.3, "asymmetry": 0.72}, "F2": {"Vzz_1e21_V_per_m2": 9.72, "asymmetry": 0.68}, "F3": {"Vzz_1e21_V_per_m2": 12.6, "asymmetry": 0.57}, "F4": {"Vzz_1e21_V_per_m2": 9.82, "asymmetry": 0.27}}}, "structure": {"cell": {"a": 4.953, "b": 4.991, "c": 6.961, "alpha": 85.97, "beta": 86.69, "gamma": 87.41}, "sites": [["Ag", "2i", 0.4889, 0.4889, 0.2632], ["Ca", "1a", 0, 0, 0], ["Zn", "1b", 0, 0, 0.5], ["F", "2i", 0.1821, 0.8012, 0.732], ["F", "2i", 0.1847, 0.8038, 0.2732], ["F", "2i", 0.2843, 0.267, 0.4855], ["F", "2i", 0.3189, 0.2993, 0.9709]], "relaxed_in": "r²SCAN", "starting_structure": "a calculated one from the Alexandria database"}, "ground_state": {"method": "r²SCAN", "program": "dft", "energy_above_hull_meV_per_atom": 57, "magnetic_order": "antiferromagnetic"}, "notes_on_the_results": {"notes": ["Where the asymmetry is near 1, Vzz's sign and axis say little.", "The remaining notes are on the crystal's structure and ground state.", "Without a U, the gap in r²SCAN of a compound with moments on an open d shell can be several times too narrow."]}, "run_times": {"this_property": ["r²SCAN single point with electric field gradients (24 atoms, 120 k-points, spin-polarised): 54 s on 16 vCPUs (AMD EPYC)."]}}